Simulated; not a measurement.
{"formula": "MgVF6", "space_group": "C2/m", "property": "relaxed structure and formation energy", "method": {"name": "r²SCAN+U (U = 1 eV on V)", "program": "dft", "known_error": "On oxides and halides with a U in our tests, it missed measured formation enthalpies by 0.03 eV per atom and volumes by 1% on average. Its competing phases and elements may have used any of our builds. Put on one zero, their energies agreed within 0.13 meV per atom in nine of ten, but about one magnetic run in fifty ended in another state."}, "notes": ["A learned potential took the relaxation's first steps, and DFT finished it. No distortion of lower symmetry was looked for, except any that an order of spins or orbitals brings, so the crystal may be unstable against one.", "The hull is built from a list of measured and predicted phases of these elements, in the same method. Most of those were relaxed by a learned potential and then loosely by DFT, which in a few left the potential's cell as it was.", "The energies of the metals with a U, and of O₂, F₂ and Cl₂, each have a shift that is fitted to measured formation enthalpies.", "In our tests on fluorides of Cr and Co, the method favoured the metal's higher valence by about 0.2 eV per metal atom, which bears on the energy above the hull.", "A label such as F1 counts that element's sites, in the structure's order.", "The formation energy is relative to hcp Mg, V's fitted energy and F₂'s fitted energy.", "In our tests on five chlorides and bromides, the gap in r²SCAN with a U was up to 1.5 eV too narrow. We have tested no fluoride, whose gap may be several eV too narrow.", "r²SCAN+U can choose the wrong magnetic order, or give one to a crystal that really has none.", "A U can give moments to a compound with one d electron that really has none, as it does the metal SrVO₃, and VO₂, whose ions really pair."], "caution": "Some of these results are doubtful; see the notes after them.", "structure": {"cell": {"a": 9, "b": 5.441, "c": 5.171, "beta": 124.84}, "sites": [["Mg", "2a", 0, 0, 0], ["V", "2d", 0, 0.5, 0.5], ["F", "4i", 0.2577, 0, 0.1594], ["F", "8j", 0.0476, 0.2581, 0.3097]], "relaxed_in": "r²SCAN+U (U = 1 eV on V)", "before_relaxation": {"source": "a calculated one from the Alexandria database", "space_group": "C2/m", "cell": {"a": 9.2, "b": 5.535, "c": 5.288, "beta": 124.86}, "sites": [["Mg", "2a", 0, 0, 0], ["V", "2d", 0, 0.5, 0.5], ["F", "4i", 0.2569, 0, 0.1695], ["F", "8j", 0.0425, 0.2577, 0.3037]]}}, "values": {"formation_energy_eV_per_atom": -3.341, "energy_above_hull_meV_per_atom": 0, "band_gap_eV": 1.39, "gap_is_direct": false, "least_direct_gap_eV": 1.42, "density_g_per_cm3": 3.02, "volume_Å3_per_atom": 12.99, "magnetic_order": "ferromagnetic", "kind_of_order_is_decided_in_this_method": false, "net_moment_μB_per_formula_unit": 1.0, "dimensions_of_bonding": 3, "is_polar": false, "nearest_neighbours_Å": {"V–F": 1.83, "Mg–F": 1.97}, "neighbours": {"Mg": "6 F (2 at 1.97 and 4 at 1.98 Å) [MgF₆ octahedron]", "V": "6 F (4 at 1.83 and 2 at 1.86 Å) [VF₆ octahedron]", "F1": "1 V at 1.86 Å and 1 Mg at 1.97 Å", "F2": "1 V at 1.83 Å and 1 Mg at 1.98 Å"}, "shortest_distances_of_other_pairs_Å": {"Mg–V": 3.69}, "lowest_mixture_of_other_formulas": [{"formula": "VF4", "space_group": "P2_1/c", "share_of_atoms": 0.625, "formation_energy_eV_per_atom": -2.985}, {"formula": "MgF2", "space_group": "P4_2/mnm", "share_of_atoms": 0.375, "formation_energy_eV_per_atom": -3.849, "structure_is_from": "the Materials Project"}], "energy_above_that_mixture_meV_per_atom": -31}, "notes_on_the_results": {"notes": ["The lowest orders that were compared lie within 1 meV per magnetic atom of each other, so in this method the crystal would order only below about 10 K, if at all, unless other pairs of spins couple more strongly.", "Through its 6 F, Mg shares corners with 6 V. Through its 6 F, V shares corners with 6 Mg.", "Another structure of this formula, one from the Materials Project in space group P-1, lies 2 meV per atom below the crystal, which counts as a tie, and its volume is about 4% smaller.", "The magnetic order is undecided, since the lowest states are too close to rank with confidence.", "The gap depends on the order: in r²SCAN+U and on the same k-points, another state, with opposed spins and no net moment, has a gap that is 0.07 eV wider.", "Occupations of the d shells' natural orbitals, out of 1 for each spin, with U = 1 eV on V: V, majority 0.98, 0.29, 0.27, 0.19, 0.18 and minority 0.26, 0.25, 0.16 × 2, 0.12.", "The electrons with a U may settle in several states, and this is the lowest that a search found in this cell.", "The band gap is indirect, from a point near k = (1.06, 0, −0.28) to Γ. Both edges of the gap belong to the majority spin. The least direct gap within one spin lies at the zone-boundary point k = (1, 0, 0). Here k is in the reciprocal axes of the conventional cell."]}, "run_times": {"relaxation_and_ground_state": ["The learned potential PET-OMat, first guess at the structure, which DFT may not use (8 atoms): 12 s on 4 vCPUs (AMD EPYC).", "r²SCAN+U single point, 16 runs: from 4 s (8 atoms, 60 k-points, light settings) to 19 s (8 atoms, 7×7×7 k-mesh, spin-polarised) on 4 vCPUs (AMD EPYC), summing to 2.2 min.", "r²SCAN+U single point, 3 runs (spin-polarised): from 15 s (8 atoms, 384 k-points) to 35 s (32 atoms, 96 k-points) on 16 vCPUs (Intel Xeon), summing to 69 s.", "r²SCAN+U search for the lowest filling of the orbitals, 2 runs (8 atoms, 3×3×3 k-mesh, spin-polarised, light settings): 3 to 36 s each on 4 vCPUs.", "r²SCAN+U relaxation (8 atoms, 72 k-points, spin-polarised, 8 steps): 19 s on 4 vCPUs (AMD EPYC).", "r²SCAN+U single point with band energies, 2 runs (8 atoms, 384 k-points, spin-polarised): 8 s (bands at 151 k-points) and 11 s (bands at 22 k-points) on 16 vCPUs.", "Together these used 37 vCPU-minutes."]}}